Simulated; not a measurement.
{"material": "amorphous Ge₃₀As₂₁Se₄₉", "nominal_atomic_percent": {"As": 21.0, "Ge": 30.0, "Se": 49.0}, "how_its_cells_were_made": "A learned potential (a NEP) cooled 6 melts of about 100 atoms (starting temperature 1200 K) at 0.7 K/ps, under 0.3 GPa, and another, PET-MAD, annealed them. VASP, in r²SCAN+rVV10 without spin, then relaxed each glass's atoms and volume at 0 K. The melts were cooled under a load, which was chosen to bring six trial glasses near their measured densities. So fast a quench leaves more disorder than a real glass has, and the composition may really crystallise or unmix.", "cells": 6, "density": {"method": "The volume that VASP's r²SCAN+rVV10 gave after the learned potential's quench.", "known_error": "It was about 4% under the measured density in 32 chalcogenide glasses and films.", "g_per_cm3": 4.51}, "thermal_conductivity": {"method": "Calculated by the harmonic theory of Allen and Feldman, in r²SCAN+rVV10 without spin, by our plane-wave PAW DFT code. That relaxed each cell's atoms again at its volume, to 0.003 eV/Å, and found its force constants by perturbation theory, at 300 eV and Γ. They were interpolated to 4×4×4 wavevectors, with the long-ranged forces of the Born charges. Those forces are left out in cell 2, where the filled and empty levels at that k-point, which may be a defect's, lie within 0.5 eV, and the levels there are smeared by 0.05 eV. A mode's diffusivity sums its couplings to the others by the heat flux, and we gave that sum's delta function a Gaussian's standard deviation of 0.41 to 0.44 meV, which is four spacings of the lower half of the modes. The modes have Bose–Einstein statistics, and the structure is frozen at every temperature. Anharmonicity, the long free paths of sound waves, any electrons' heat and a film's interfaces are left out.", "known_error": "It usually reads low, and it failed its check on changes. For about 35 chalcogenide glasses and films at room temperature, it gave a median of about 0.75 of the measured value, and 0.6 to 1.15 for eight in ten. Most bulk selenides read about 0.7, as did Ge₂Sb₂Te₅, the best-measured film, while one laboratory's films and two Te-rich glasses mostly read high. It followed the changes among bulk Ge–Ga–Se glasses, but among like tellurides it did worse than assuming none. Other temperatures are unchecked, and many such glasses soften or crystallise below 600 K.", "numerical_tests": "In tests on about ten chalcogenide cells, another k-point moved the value at 300 K by up to 4%, and the recommended 500 eV by about 1% at most. Leaving out the Born charges' forces lowered it by 2 to 6%. VASP's force constants, with our own sum, gave 7% more in one cell. Twice the atoms moved GeSe₂'s by −1 ± 3%.", "at_300_k_w_per_m_k": 0.171, "its_standard_error_over_the_cells": 0.004, "by_cell_at_300_k_w_per_m_k": {"1": 0.185, "2": 0.168, "3": 0.175, "4": 0.171, "5": 0.159, "6": 0.167}, "thermal_diffusivity_at_300_k_mm2_per_s": 0.123, "by_temperature_w_per_m_k": {"100 K": 0.152, "150 K": 0.163, "200 K": 0.167, "250 K": 0.17, "300 K": 0.171, "400 K": 0.172, "500 K": 0.173, "600 K": 0.173}}, "minimum_thermal_conductivity": {"method": "Cahill and Pohl's formula, for comparison, with the speeds of sound from Voigt's averages of VASP's r²SCAN+rVV10 elastic constants. For those a learned potential proposed how the ions follow a strain.", "known_error": "It reads high. For about 35 chalcogenides, the value at 300 K was a median 1.3 times the measured one, and 1.1 to 2.1 for eight in ten. Such cells' Young's moduli average about 14% under the measured ones, so the speeds are probably a little low.", "longitudinal_and_transverse_speeds_km_per_s": [2.61, 1.46], "at_300_k_w_per_m_k": 0.33, "at_high_temperature_w_per_m_k": 0.33}, "thermodynamics": {"method": "Our harmonic sums over the same r²SCAN+rVV10 modes of our DFT code, at constant volume.", "known_error": "They weren't checked against measurements. They leave out anharmonicity, expansion, the glass transition and the configurational entropy.", "heat_capacity_j_per_g_k": {"100 K": 0.22, "150 K": 0.267, "200 K": 0.29, "250 K": 0.302, "300 K": 0.309, "400 K": 0.317, "500 K": 0.321, "600 K": 0.323}, "vibrational_entropy_at_300_k_j_per_k_and_mole_of_atoms": 39.2, "zero_point_energy_mev_per_atom": 28.1}, "vibrations": {"method": "Our sums over the same harmonic r²SCAN+rVV10 modes and Allen–Feldman diffusivities of our DFT code, with the cells pooled. A participation ratio is 1 where all atoms share a mode's energy equally.", "known_error": "They weren't checked against measurements. In four cells of various glasses, VASP's wavenumbers agreed within about 5 cm⁻¹ (root mean square). So small a cell describes the lowest band poorly, and overstates a localised mode's participation ratio.", "columns": ["per cent of the modes", "their mean diffusivity in mm²/s", "per cent of the conductivity at 300 K", "their mean participation ratio at Γ", "per cent of the infrared intensity at Γ, by the Born charges of cells 1, 3, 4, 5 and 6"], "by_wavenumber_per_cm": {"0 to 20": [1.5, 0.622, 8.1, 0.25, 0.1], "20 to 40": [6.8, 0.334, 19.5, 0.44, 0.9], "40 to 60": [9.4, 0.246, 20.0, 0.46, 1.7], "60 to 80": [10.6, 0.193, 17.5, 0.47, 2.5], "80 to 100": [10.5, 0.152, 13.6, 0.46, 4.0], "100 to 120": [8.3, 0.109, 7.7, 0.45, 3.9], "120 to 140": [6.0, 0.074, 3.8, 0.32, 3.6], "140 to 160": [2.7, 0.026, 0.6, 0.15, 2.9], "160 to 180": [3.3, 0.026, 0.7, 0.12, 7.6], "180 to 200": [5.1, 0.025, 1.0, 0.15, 5.3], "200 to 220": [5.2, 0.021, 0.9, 0.13, 10.4], "220 to 240": [6.5, 0.025, 1.3, 0.15, 14.3], "240 to 260": [8.4, 0.034, 2.2, 0.2, 17.4], "260 to 280": [7.6, 0.035, 2.0, 0.2, 11.6], "280 to 300": [5.9, 0.025, 1.1, 0.13, 10.1], "300 to 320": [2.0, 0.008, 0.1, 0.06, 3.2], "320 to 340": [0.1, 0.002, 0.0, 0.02, 0.4]}}, "dielectric_response": {"method": "Perturbation theory in r²SCAN+rVV10 by our DFT code, on one shifted k-point, with the ions' part from the harmonic modes at Γ. One soft mode can dominate that part in a cell, so these are medians over cells 1, 3, 4, 5 and 6.", "known_error": "These weren't checked against measurements, and defect levels in a quenched cell's gap can inflate them. In 99 chalcogenide cells the electronic constant was a median 6% above that of a method in VASP, and the static one 9%. In cells 1, 3, 4 and 5, the program warned that the k-points may be too few for this response.", "electronic_dielectric_constant": 9.29, "static_dielectric_constant": 13.0, "mean_born_charges_e": {"As": 0.43, "Ge": 2.23, "Se": -1.52}}, "run_times": ["r²SCAN+rVV10 relaxation, perturbation theory with a field and Allen–Feldman sums in our DFT code, 5 runs (96 to 104 atoms): 651 to 1,162 s each on 16 vCPUs (AMD EPYC).", "r²SCAN+rVV10 relaxation, perturbation theory and Allen–Feldman sums in our DFT code (104 atoms): 976 s on 16 vCPUs (AMD EPYC)."]}